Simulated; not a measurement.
{"formula": "CrPd3Cu2", "space_group": "Cmmm", "property": "orbital make-up of the electronic states", "method": {"name": "r²SCAN, with Löwdin's projections of the states", "program": "our DFT code", "known_error": "In our tests on 61 crystals, our DFT code and VASP agreed within 0.05 eV on a centre and 1 point on a share nine times in ten, but another choice of orbitals often changes a share by 10 to 60% of itself, and typically moves a centre by 0.1 eV, or by 0.3 for an early metal's d and 0.7 for a metal's p."}, "notes": ["Our DFT code projects the states on free atoms' orbitals, made orthogonal by Löwdin's method, and our own script averages over energy, so counts and shares are approximate.", "A shell's centre is the mean energy of the middle 80% of its filled states, over all its element's atoms, and its marks are the means around their 10% and 90% points. Its count includes its share of the bonds, so a formally empty shell has one too.", "Energies are from the Fermi level, and states are counted down to −12 eV, or −17 for Cr 3d. A shell may have gaps between its marks, so its centre is a mean and needn't be a level. Weight in a distant band can pull a mark far out, and the centre too.", "Densities of states are of both spins, and are converged to about 5%, except beside narrow peaks and in dips. Those at the Fermi level are averaged over about 0.1 eV, so beside a steep edge they take in its tail.", "The rest of the states lies in shells that aren't named, such as most elements' outer s, or in no orbital, as between the atoms. Most metals' empty p shells aren't projected on, so their neighbours' counts and shares take in part of that weight.", "The remaining notes are on the crystal's structure and ground state.", "r²SCAN puts the magnetic metals Cr, Fe and Co too low in energy beside many of their compounds, so one that has been made can seem unstable, most of all where that element is among its competing phases.", "r²SCAN can give a metal moments that are too large, or that the real one lacks, and can choose the wrong order."], "values": {"filled_shells": {"Cr 3d": {"electrons_per_atom": 4.9, "centre_eV": -1.83, "lower_mark_eV": -4.3, "upper_mark_eV": -0.3}, "Pd 4d": {"electrons_per_atom": 9.4, "centre_eV": -2.92, "lower_mark_eV": -4.7, "upper_mark_eV": -0.9}, "Cu 3d": {"electrons_per_atom": 9.8, "centre_eV": -2.22, "lower_mark_eV": -4.0, "upper_mark_eV": -1.0}}, "states_at_the_fermi_level_per_eV_per_atom": 0.55, "mean_states_per_eV_per_atom_in_ranges_from_the_fermi_level": {"−1.5 to 0 eV": 1.56, "−0.3 to 0 eV": 0.83, "0 to 0.3 eV": 0.55, "0 to 1.5 eV": 0.35}, "shares_at_the_fermi_level_percent": {"Pd 4d": 37, "Cr 3d": 29, "Cu 3d": 12, "the rest": 23}, "states_at_the_fermi_level_per_eV_per_atom_of_its_element": {"Cr 3d": 0.94, "Pd 4d": 0.41, "Cu 3d": 0.19}}, "structure": {"cell": {"a": 3.952, "b": 11.87, "c": 7.002}, "sites": [["Cr", "4i", 0, 0.1633, 0], ["Pd", "4k", 0, 0, 0.2563], ["Pd", "8n", 0, 0.3345, 0.2535], ["Cu", "2b", 0.5, 0, 0], ["Cu", "2c", 0.5, 0, 0.5], ["Cu", "4j", 0, 0.1691, 0.5]], "relaxed_in": "r²SCAN", "starting_structure": "a calculated one from the Alexandria database"}, "ground_state": {"method": "r²SCAN", "program": "our DFT code", "energy_above_hull_meV_per_atom": 1, "magnetic_order": "antiferromagnetic"}, "notes_on_the_results": {"notes": ["Within 1.5 eV of the Fermi level the density of states, per eV and atom and averaged over about 0.1 eV, is highest (2.51) at the lower end of that range. Within 1.5 eV of the Fermi level it is lowest (0.17) at +0.55 eV."]}, "run_times": {"this_property": ["Our DFT code, r²SCAN single point with density of states (24 atoms, 10×10×10 k-mesh, 18×18×18 k-mesh for the density of states, spin-polarised): 13 min on 16 vCPUs (Intel Xeon)."]}}